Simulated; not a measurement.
{"subject": "A substitution in water: the Si–O bond of C=C[Si:1](OC)(OC)[O:2]C, attacked in water by H₃O⁺ (hydrolysis), with 3 further water molecules", "context": "The etchant is met in acid baths. Clusters and etchants are crossed systematically, so this needn't be a workable etch, and one step's rate isn't a film's etch rate.", "cluster_smiles": "C=C[Si:1](OC)(OC)[O:2]C", "etchant_smiles": "[OH3+:3]", "numbered_atoms": "1 is the centre, 2 leaves it, and 3 or an atom like it attacks. Protons on N, O, S and halogens are free to move, so the names are of the starting forms.", "total_charge": 1, "method": {"search": "A learned potential (OrbMol-v2), with a correction for the solvent that we fitted to DFT, searched at random for the complexes, intermediates and saddles, with protons passing directly or by way of the other molecules. It kept only paths on which the named etchant breaks the named bond, though a water may bind the centre too, and which leave the cluster's other bonds whole. So an attack by another of the molecules, on another bond or on a capping group may be faster. Most of that search ran on a quicker network that we taught to copy the potential, which then refined the lowest. All structures are closed shells, so no path by way of radicals, or of the solid's own electrons and holes, was searched.", "structures_and_vibrations": "B3LYP-D4 in PySCF, in a C-PCM continuum of water with SMD's radii (but at least 2 Å for metals), then converged the lowest candidates, followed each saddle downhill to both its ends by relaxations in short steps, and gave the vibrations, by differences of its forces. Its basis is def2-SVP on H to F, and def2-TZVP on heavier atoms without the main groups' f functions, with diffuse functions on N, chalcogens and halogens. Every structure, vibration and energy here is from DFT or beyond. ", "energies": "Final energies are single points by PySCF, in the def2-TZVPD basis with density fitting, in SMD's continuum of water at 25 °C, with SMD18's radii for Br and I and at least 2 Å for each metal. Elements past Kr have def2's scalar-relativistic core potentials, and there is no other relativity, no spin–orbit coupling and no counterpoise correction. The second continuum is C-PCM, with 1.2 times the van der Waals radii (1.32 Å for H, and at least 2.4 Å for metals) and no surface tensions. The values in a vacuum are on the same structures. There most ions with two or more negative charges don't bind their last electrons, which only the basis holds in. CCSD(T) is a composite estimate of its basis limit in a vacuum, with ωB97M-V's solvation energy added: Hartree–Fock in quadruple zeta, MP2's correlation extrapolated from triple and quadruple zeta (both by PySCF), and Psi4's DLPNO-CCSD(T) less its local MP2 in triple zeta, with its normal cut-offs, but for a tight one on pairs and looser ones on triples. The bases are jun-cc-pV(n+d)Z for H, B to F and Al to Cl, cc-pwCVnZ for the d block, and aug-cc-pwCVnZ less its highest diffuse shell for the heavier p block, with core potentials from Cu on. The d block's outer cores and the heavier p block's d shells are correlated, and other cores are frozen. On 14 small reactions of ours, the local approximation was 0.014 eV (0.6% of their mean size) from canonical CCSD(T) on average, and at most 0.04 eV (3%), and bound every complex a little too weakly.", "charges_and_bond_orders": "Charges, Wiberg's bond orders (both in intrinsic atomic orbitals) and frontier levels are ωB97M-V's in SMD. Atoms are numbered by their lines in that point's own structure, and angles are in degrees.", "free_energies": "A free energy adds to each method's energy the zero-point and thermal terms of a rigid rotor and harmonic oscillator, with Grimme's free-rotor entropy for soft modes, at 1 mol/L. Each state is the lowest arrangement that was found for it, with no symmetry number or entropy of conformers, so values are for one bond. Changes of conformer and of hydrogen bonds, the moves of protons away from an intermediate's centre or within the reactants' and products' complexes, and a metal's uptake of water are all taken to be fast.", "barriers_and_rates": "The barrier is the largest rise in free energy along the path, from the separate reactants, their complex, or any intermediate that is reached before that rise's top. B3LYP-D4, with estimated thermal terms, judges which minima off the path are so reached. But where such a minimum seemed deep enough to raise the barrier, and its way in lay within about 30 kJ/mol of that top, ωB97M-V at 25 °C settles it for all methods. Every method's barrier is along the path that is lowest by ωB97M-V, which needn't be its own lowest. Rates are Eyring's, with no tunnelling or recrossing. The continuum is that of pure water at 25 °C at every temperature, which is a rough stand-in for a hot or concentrated bath, and its own entropy is counted in the energy. Bringing molecules together costs a gas's entropy here, so a barrier from the separate reactants probably grows too fast with temperature, by roughly 15 kJ/mol in 100 K, and these rates give no reliable activation energy."}, "known_errors": "These calculations missed their check against measurements, in every method. On 31 measured rates of molecules in water, ωB97M-V's barriers are 13 kJ/mol (17%) off on average, which is over a hundredfold in rate. It orders 49 of 53 clearly different pairs of molecules' rates rightly, but its differences are about as far off as the measured ones are large. Against 19 etch rates of Si, Ge and their compounds, each taken as one site's barrier, it's 27 kJ/mol (30%) off, and orders only 16 of 21 clear pairs rightly, so it doesn't predict selectivities. Its 22 activation energies are 30 kJ/mol (51%) too low on average. No molecule tested an oxidation, fluoride's attack on Si, or any bond of Si or Ge but Si–O, and nothing tested HfO₂, ZrO₂, a low-k film or any III–V compound but AlN. For Si–O bonds, ωB97M-V's barriers are 13 kJ/mol (19%) too high on average for four methylsiloxanes with H₃O⁺ and OH⁻, but 30 (30%) too low against six etch rates of silica. H₃O⁺ has to stay beside the bond, and one of its own few waters attacks, so its barrier is probably higher than in a bath. Water's own path also runs in such a bath, so a barrier above water's doesn't mean that this etchant slows the step. In our own tests, three new searches in place of the one, with an earlier and less thorough way of following them up, moved 102 barriers by 4 kJ/mol (6%) on average, 13 of them by over 10, and by at most 26. Converging and vibrating the structures again in a triple-zeta basis on every atom moved 21 smaller cases' barriers by 1.2 kJ/mol (1.4%) on average, and by at most 4. The forces leave out the grid's response. Adding it, on a finer grid, moved 34 structures' free energies by 0.3 kJ/mol on average (0.4% of a typical barrier), and by at most 3.", "separate_reactants": {"about": "The zero of every level is the cluster alone at 1 mol/L, and the etchant together with its waters at 1 mol/L, each in the continuum.", "cluster": {"centre": "Si3", "centre's_charge": 1.81, "centre's_neighbours": [{"atoms": "Si3–O8", "group": "O(C), which leaves", "length_ang": 1.643, "bond_order": 0.72, "charge": -0.77, "hydrogen_bonds_accepted": 0}, {"atoms": "Si3–C2", "group": "CH(C)", "length_ang": 1.842, "bond_order": 0.78, "charge": -0.62, "angle_from_the_leaving_atom": 112}, {"atoms": "Si3–O4", "group": "O(C)", "length_ang": 1.642, "bond_order": 0.73, "charge": -0.76, "hydrogen_bonds_accepted": 0, "angle_from_the_leaving_atom": 106}, {"atoms": "Si3–O6", "group": "O(C)", "length_ang": 1.636, "bond_order": 0.75, "charge": -0.76, "hydrogen_bonds_accepted": 0, "angle_from_the_leaving_atom": 112}], "highest_filled_eV": -10.245, "lowest_empty_eV": 1.066}, "etchant_with_its_waters": {"molecules": "H₃O⁺ + 3 H₂O", "highest_filled_eV": -12.24, "imaginary_modes_counted_as_real_per_cm": ["30i"]}}, "mechanism": "associative: the centre takes a new group, and the bond breaks afterwards", "lowest_path_found": [{"point": "the reactants' complex", "molecules": "SiC₅H₁₂O₃ + H₃O⁺ + 3 H₂O", "free_energy_at_25_C_kJ_per_mol": {"ωB97M-V": 23.0, "PBE0-D3(BJ)": 14.9, "r²SCAN-D4": 15.3, "LC-ωPBE-D3(BJ)": 22.7, "CCSD(T)": 23.8, "ωB97M-V in C-PCM": 23.2}, "energy_without_thermal_terms_by_ωB97M-V_kJ_per_mol": -49.0, "centre": "Si3", "centre's_charge": 1.81, "centre's_neighbours": [{"atoms": "Si3–O8", "group": "O(C), which leaves", "length_ang": 1.641, "bond_order": 0.73, "charge": -0.73, "hydrogen_bonds_accepted": 1}, {"atoms": "Si3–C2", "group": "CH(C)", "length_ang": 1.838, "bond_order": 0.79, "charge": -0.62, "angle_from_the_leaving_atom": 112}, {"atoms": "Si3–O4", "group": "O(C)", "length_ang": 1.646, "bond_order": 0.72, "charge": -0.73, "hydrogen_bonds_accepted": 1, "angle_from_the_leaving_atom": 106}, {"atoms": "Si3–O6", "group": "O(C)", "length_ang": 1.643, "bond_order": 0.72, "charge": -0.73, "hydrogen_bonds_accepted": 1, "angle_from_the_leaving_atom": 107}]}, {"point": "saddle 1", "what": "Between the two ends of its descents, Si3–O13 forms and H34 moves from O11 to O8.", "unstable_mode_per_cm": "125i", "that_mode_mostly_changes": ["Si3–O13"], "free_energy_at_25_C_kJ_per_mol": {"ωB97M-V": 76.9, "PBE0-D3(BJ)": 82.8, "r²SCAN-D4": 77.9, "LC-ωPBE-D3(BJ)": 81.4, "CCSD(T)": 80.9, "ωB97M-V in C-PCM": 77.7}, "energy_without_thermal_terms_by_ωB97M-V_kJ_per_mol": 8.6, "centre": "Si3", "centre's_charge": 1.77, "centre's_neighbours": [{"atoms": "Si3–O8", "group": "OH(C), which leaves", "length_ang": 1.775, "bond_order": 0.5, "charge": -0.58, "hydrogen_bonds_accepted": 0}, {"atoms": "Si3–C2", "group": "CH(C)", "length_ang": 1.841, "bond_order": 0.81, "charge": -0.6, "angle_from_the_leaving_atom": 101}, {"atoms": "Si3–O4", "group": "O(C)", "length_ang": 1.639, "bond_order": 0.73, "charge": -0.73, "hydrogen_bonds_accepted": 1, "angle_from_the_leaving_atom": 94}, {"atoms": "Si3–O6", "group": "O(C)", "length_ang": 1.623, "bond_order": 0.79, "charge": -0.74, "hydrogen_bonds_accepted": 0, "angle_from_the_leaving_atom": 96}, {"atoms": "Si3–O13", "group": "OH₂", "length_ang": 2.397, "bond_order": 0.17, "charge": -0.74, "hydrogen_bonds_accepted": 0, "angle_from_the_leaving_atom": 174}], "other_changing_bonds": [{"atoms": "O8–H34", "length_ang": 1.078, "bond_order": 0.55}, {"atoms": "O11–H34", "length_ang": 1.394, "bond_order": 0.27}]}, {"point": "intermediate 1", "what": "an adduct", "molecules": "SiC₅H₁₅O₄⁺ + 3 H₂O", "free_energy_at_25_C_kJ_per_mol": {"ωB97M-V": 64.6, "PBE0-D3(BJ)": 69.2, "r²SCAN-D4": 66.4, "LC-ωPBE-D3(BJ)": 67.7, "CCSD(T)": 69.0, "ωB97M-V in C-PCM": 65.1}, "energy_without_thermal_terms_by_ωB97M-V_kJ_per_mol": -6.2, "note": "It's the same molecule as intermediate 2, but for its conformer and any protons away from the centre, with a like group named as the one that leaves. So no saddle need be crossed between them.", "centre": "Si3", "centre's_charge": 1.75, "centre's_neighbours": [{"atoms": "Si3–O8", "group": "OH(C), which leaves", "length_ang": 2.089, "bond_order": 0.28, "charge": -0.55, "hydrogen_bonds_accepted": 0}, {"atoms": "Si3–C2", "group": "CH(C)", "length_ang": 1.85, "bond_order": 0.8, "charge": -0.6, "angle_from_the_leaving_atom": 86}, {"atoms": "Si3–O4", "group": "O(C)", "length_ang": 1.64, "bond_order": 0.76, "charge": -0.74, "hydrogen_bonds_accepted": 0, "angle_from_the_leaving_atom": 80}, {"atoms": "Si3–O6", "group": "O(C)", "length_ang": 1.657, "bond_order": 0.69, "charge": -0.73, "hydrogen_bonds_accepted": 1, "angle_from_the_leaving_atom": 86}, {"atoms": "Si3–O11", "group": "OH₂", "length_ang": 1.804, "bond_order": 0.49, "charge": -0.71, "hydrogen_bonds_accepted": 0, "angle_from_the_leaving_atom": 178}], "imaginary_modes_counted_as_real_per_cm": ["36i"]}, {"point": "saddle 2", "what": "Between the two ends of its descents, Si3–O8 breaks and H30 moves from O11 to O13.", "unstable_mode_per_cm": "90i", "that_mode_mostly_changes": ["Si3–O8"], "free_energy_at_25_C_kJ_per_mol": {"ωB97M-V": 66.5, "PBE0-D3(BJ)": 69.5, "r²SCAN-D4": 66.8, "LC-ωPBE-D3(BJ)": 69.6, "CCSD(T)": 71.8, "ωB97M-V in C-PCM": 66.7}, "energy_without_thermal_terms_by_ωB97M-V_kJ_per_mol": -1.9, "centre": "Si3", "centre's_charge": 1.77, "centre's_neighbours": [{"atoms": "Si3–O8", "group": "OH(C), which leaves", "length_ang": 2.326, "bond_order": 0.18, "charge": -0.58, "hydrogen_bonds_accepted": 0}, {"atoms": "Si3–C2", "group": "CH(C)", "length_ang": 1.843, "bond_order": 0.82, "charge": -0.6, "angle_from_the_leaving_atom": 82}, {"atoms": "Si3–O4", "group": "O(C)", "length_ang": 1.632, "bond_order": 0.78, "charge": -0.74, "hydrogen_bonds_accepted": 0, "angle_from_the_leaving_atom": 78}, {"atoms": "Si3–O6", "group": "O(C)", "length_ang": 1.649, "bond_order": 0.71, "charge": -0.73, "hydrogen_bonds_accepted": 1, "angle_from_the_leaving_atom": 84}, {"atoms": "Si3–O11", "group": "OH₂", "length_ang": 1.764, "bond_order": 0.53, "charge": -0.72, "hydrogen_bonds_accepted": 0, "angle_from_the_leaving_atom": 179}], "other_changing_bonds": [{"atoms": "O11–H30", "length_ang": 1.045, "bond_order": 0.61}, {"atoms": "O13–H30", "length_ang": 1.48, "bond_order": 0.22}]}, {"point": "the products' complex", "molecules": "SiC₄H₁₀O₃ + CH₄O + H₃O⁺ + 2 H₂O", "energy_without_thermal_terms_by_ωB97M-V_kJ_per_mol": -49.6, "centre": "Si3", "centre's_charge": 1.83, "centre's_neighbours": [{"atoms": "Si3–O8", "group": "OH(C), which leaves", "length_ang": 3.789, "bond_order": 0, "charge": -0.59, "hydrogen_bonds_accepted": 1}, {"atoms": "Si3–C2", "group": "CH(C)", "length_ang": 1.838, "bond_order": 0.79, "charge": -0.62}, {"atoms": "Si3–O4", "group": "O(C)", "length_ang": 1.645, "bond_order": 0.71, "charge": -0.73, "hydrogen_bonds_accepted": 1}, {"atoms": "Si3–O6", "group": "O(C)", "length_ang": 1.645, "bond_order": 0.72, "charge": -0.73, "hydrogen_bonds_accepted": 1}, {"atoms": "Si3–O12", "group": "OH", "length_ang": 1.644, "bond_order": 0.74, "charge": -0.87, "hydrogen_bonds_accepted": 1}]}], "barrier": {"range_over_the_methods_kJ_per_mol": 5.9, "that_range_as_percent_of_ωB97M-V's_barrier": 8, "by_ωB97M-V_it_runs": "from the separate reactants to saddle 1", "its_parts_by_ωB97M-V_kJ_per_mol": {"energy_in_a_vacuum": -48.6, "the_continuum": 57.2, "zero_point_energy": 10.2, "thermal_enthalpy": -2.9, "minus_T_times_entropy": 61.0}, "the_same_rise_by_the_structures'_B3LYP-D4_kJ_per_mol": 81.1}, "rates": [{"celsius": 25, "barrier_by_ωB97M-V_kJ_per_mol": 76.9, "log10_of_the_rate_per_second_with_1_mol_per_L_of_etchant": {"ωB97M-V": -0.7, "PBE0-D3(BJ)": -1.7, "r²SCAN-D4": -0.9, "LC-ωPBE-D3(BJ)": -1.5, "CCSD(T)": -1.4, "ωB97M-V in C-PCM": -0.8}, "log10_of_the_dilute_rate_constant_from_the_separate_reactants_by_ωB97M-V_L_per_mol_s": -0.7}, {"celsius": 80, "barrier_by_ωB97M-V_kJ_per_mol": 87.6, "log10_of_the_rate_per_second_with_1_mol_per_L_of_etchant": {"ωB97M-V": -0.1, "PBE0-D3(BJ)": -1.0, "r²SCAN-D4": -0.2, "LC-ωPBE-D3(BJ)": -0.8, "CCSD(T)": -0.7, "ωB97M-V in C-PCM": -0.2}}, {"celsius": 160, "barrier_by_ωB97M-V_kJ_per_mol": 102.7, "log10_of_the_rate_per_second_with_1_mol_per_L_of_etchant": {"ωB97M-V": 0.6, "PBE0-D3(BJ)": -0.1, "r²SCAN-D4": 0.4, "LC-ωPBE-D3(BJ)": 0.0, "CCSD(T)": 0.1, "ωB97M-V in C-PCM": 0.5}}], "another_path": {"mechanism": "associative: the centre takes a new group, and the bond breaks afterwards", "points": ["the reactants' complex", {"point": "saddle 3", "what": "Between the two ends of its descents, Si3–O12 forms and H26 moves from O10 to O6.", "unstable_mode_per_cm": "119i", "that_mode_mostly_changes": ["Si3–O12"], "free_energy_at_25_C_kJ_per_mol": {"ωB97M-V": 77.2, "PBE0-D3(BJ)": 83.1, "r²SCAN-D4": 78.8, "LC-ωPBE-D3(BJ)": 82.1, "CCSD(T)": 80.9, "ωB97M-V in C-PCM": 74.7}, "energy_without_thermal_terms_by_ωB97M-V_kJ_per_mol": 12.0, "centre": "Si3", "centre's_charge": 1.77, "centre's_neighbours": [{"atoms": "Si3–O8", "group": "O(C), which leaves", "length_ang": 1.622, "bond_order": 0.78, "charge": -0.74, "hydrogen_bonds_accepted": 0}, {"atoms": "Si3–C2", "group": "CH(C)", "length_ang": 1.841, "bond_order": 0.81, "charge": -0.6, "angle_from_the_leaving_atom": 124}, {"atoms": "Si3–O4", "group": "O(C)", "length_ang": 1.638, "bond_order": 0.74, "charge": -0.72, "hydrogen_bonds_accepted": 1, "angle_from_the_leaving_atom": 114}, {"atoms": "Si3–O6", "group": "OH(C)", "length_ang": 1.785, "bond_order": 0.5, "charge": -0.58, "hydrogen_bonds_accepted": 0, "angle_from_the_leaving_atom": 97}, {"atoms": "Si3–O12", "group": "OH₂", "length_ang": 2.383, "bond_order": 0.18, "charge": -0.74, "hydrogen_bonds_accepted": 0, "angle_from_the_leaving_atom": 83}], "other_changing_bonds": [{"atoms": "O6–H26", "length_ang": 1.075, "bond_order": 0.56}, {"atoms": "O10–H26", "length_ang": 1.398, "bond_order": 0.27}]}, {"point": "intermediate 2", "what": "an adduct", "molecules": "SiC₅H₁₅O₄⁺ + 3 H₂O", "free_energy_at_25_C_kJ_per_mol": {"ωB97M-V": 71.8, "PBE0-D3(BJ)": 77.0, "r²SCAN-D4": 73.3, "LC-ωPBE-D3(BJ)": 75.2, "CCSD(T)": 74.6, "ωB97M-V in C-PCM": 75.8}, "energy_without_thermal_terms_by_ωB97M-V_kJ_per_mol": -2.3, "note": "It's the same molecule as intermediate 1, but for its conformer and any protons away from the centre, with a like group named as the one that leaves. So no saddle need be crossed between them.", "centre": "Si3", "centre's_charge": 1.75, "centre's_neighbours": [{"atoms": "Si3–O8", "group": "O(C), which leaves", "length_ang": 1.66, "bond_order": 0.69, "charge": -0.74, "hydrogen_bonds_accepted": 1}, {"atoms": "Si3–C2", "group": "CH(C)", "length_ang": 1.855, "bond_order": 0.81, "charge": -0.59, "angle_from_the_leaving_atom": 119}, {"atoms": "Si3–O4", "group": "OH(C)", "length_ang": 1.86, "bond_order": 0.42, "charge": -0.56, "hydrogen_bonds_accepted": 0, "angle_from_the_leaving_atom": 90}, {"atoms": "Si3–O6", "group": "O(C)", "length_ang": 1.639, "bond_order": 0.76, "charge": -0.74, "hydrogen_bonds_accepted": 0, "angle_from_the_leaving_atom": 119}, {"atoms": "Si3–O11", "group": "OH₂", "length_ang": 1.973, "bond_order": 0.36, "charge": -0.69, "hydrogen_bonds_accepted": 0, "angle_from_the_leaving_atom": 85}]}, "intermediate 1", "saddle 2", "the products' complex"], "barrier_at_25_C_kJ_per_mol": {"ωB97M-V": 77.2, "PBE0-D3(BJ)": 83.1, "r²SCAN-D4": 78.8, "LC-ωPBE-D3(BJ)": 82.1, "CCSD(T)": 80.9, "ωB97M-V in C-PCM": 74.7}}, "net_reaction": {"about": "That bond's reaction with the neutral reagent, between separate molecules in the continuum with no explicit water, each at 1 mol/L but for water, which is pure. Against eight measured equilibria, ωB97M-V's net reactions are 28 kJ/mol (109%) too favourable for the four in which HF replaces a borate's OH, and 6 (47%) off on average for the rest.", "smiles": "C=C[Si](OC)(OC)OC + O >> C=C[Si](O)(OC)OC + CO", "free_energy_at_25_C_kJ_per_mol": {"ωB97M-V": -8.8, "PBE0-D3(BJ)": -9.4, "r²SCAN-D4": -9.0, "LC-ωPBE-D3(BJ)": -8.6, "CCSD(T)": -7.7, "ωB97M-V in C-PCM": -9.4}, "energy_without_thermal_terms_by_ωB97M-V_kJ_per_mol": 3.9}, "starts_in_the_search": 8614, "series": ["C=C[Si:1](OC)(OC)[O:2]C with each etchant"], "structures_ang": {"the separate cluster": ["C 0.360 2.635 -0.658", "C 0.444 1.430 -1.245", "Si 0.008 -0.141 -0.389", "O -1.512 -0.654 -0.735", "C -2.718 0.021 -0.373", "O 1.040 -1.294 -0.922", "C 1.055 -2.662 -0.506", "O 0.057 0.018 1.246", "C 1.220 0.305 2.024", "H 0.592 3.562 -1.196", "H 0.056 2.748 0.388", "H 0.756 1.384 -2.297", "H -2.864 0.001 0.719", "H -2.700 1.071 -0.711", "H -3.559 -0.494 -0.856", "H 0.131 -3.175 -0.818", "H 1.155 -2.739 0.589", "H 1.916 -3.154 -0.979", "H 1.676 1.260 1.718", "H 0.919 0.377 3.079", "H 1.969 -0.497 1.921"], "the reactants' complex": ["C -0.454 -3.201 -1.837", "C -0.961 -1.958 -1.782", "Si -0.369 -0.671 -0.610", "O 0.715 0.351 -1.310", "C 1.936 -0.030 -1.961", "O -1.592 0.275 -0.054", "C -2.494 1.054 -0.856", "O 0.381 -1.314 0.700", "C -0.181 -2.220 1.663", "O -1.294 1.295 2.474", "O 0.795 2.949 -0.497", "O 2.415 0.152 1.789", "O 1.014 2.294 1.972", "H 0.343 -3.532 -1.161", "H -0.814 -3.943 -2.558", "H -1.758 -1.688 -2.488", "H 2.700 -0.290 -1.211", "H 1.770 -0.891 -2.627", "H 2.284 0.826 -2.554", "H -3.305 1.405 -0.204", "H -1.970 1.922 -1.284", "H -2.920 0.445 -1.667", "H -0.784 -2.993 1.166", "H 0.650 -2.698 2.199", "H -0.808 -1.666 2.377", "H -1.504 0.911 1.589", "H 0.084 1.938 2.232", "H -1.985 1.953 2.647", "H -0.046 3.388 -0.703", "H 0.716 2.039 -0.875", "H 3.136 0.241 1.146", "H 1.754 -0.443 1.359", "H 1.627 1.468 1.921", "H 0.920 2.631 1.004"], "saddle 1": ["C -1.958 0.194 2.655", "C -1.612 -0.648 1.668", "Si -0.248 -0.306 0.480", "O -0.431 0.810 -0.705", "C -1.628 1.451 -1.161", "O 0.874 -1.443 0.192", "C 0.822 -2.820 -0.165", "O 0.805 0.730 1.464", "C 1.573 0.243 2.591", "O -0.345 -1.176 -3.351", "O 1.979 2.663 0.471", "O 1.782 1.724 -2.044", "O -1.700 -1.514 -0.995", "H -1.433 1.139 2.824", "H -2.789 -0.028 3.334", "H -2.182 -1.576 1.548", "H -2.446 1.320 -0.438", "H -1.928 1.028 -2.130", "H -1.418 2.523 -1.278", "H 0.009 -3.340 0.365", "H 0.674 -2.932 -1.249", "H 1.781 -3.276 0.117", "H 2.516 -0.191 2.232", "H 1.764 1.094 3.256", "H 0.979 -0.514 3.115", "H 0.294 -0.488 -3.105", "H -1.264 -1.498 -1.883", "H -1.890 -2.445 -0.807", "H 1.995 2.479 -0.507", "H 1.484 3.491 0.581", "H 1.518 2.322 -2.760", "H 0.943 1.322 -1.718", "H 0.203 -1.931 -3.616", "H 1.275 1.593 1.020"], "intermediate 1": ["C 1.227 -1.348 2.390", "C 1.307 -0.139 1.812", "Si 0.360 0.372 0.306", "O 1.082 1.139 -0.951", "C 1.439 0.629 -2.235", "O -1.286 0.554 0.351", "C -2.190 -0.322 1.032", "O 0.467 2.306 1.088", "C -0.357 2.719 2.192", "O 2.396 -2.727 -0.677", "O 0.267 -1.279 -0.416", "O -2.460 0.787 -2.154", "O -1.349 -1.691 -2.356", "H 1.787 -1.585 3.301", "H 0.601 -2.149 1.986", "H 1.948 0.614 2.284", "H 2.095 -0.250 -2.148", "H 1.978 1.423 -2.769", "H 0.544 0.353 -2.812", "H -3.179 0.156 1.041", "H -1.864 -0.490 2.070", "H -2.261 -1.291 0.515", "H -0.271 1.945 2.964", "H -1.406 2.815 1.879", "H 0.017 3.675 2.584", "H 2.996 -2.564 0.069", "H 0.438 2.962 0.372", "H 2.902 -2.469 -1.465", "H 1.105 -1.841 -0.527", "H -0.386 -1.477 -1.187", "H -2.039 1.456 -2.715", "H -2.048 0.896 -1.268", "H -1.834 -0.826 -2.405", "H -2.025 -2.356 -2.148"], "saddle 2": ["C 1.605 -1.129 2.284", "C 1.516 0.032 1.616", "Si 0.363 0.306 0.205", "O 0.865 1.132 -1.110", "C 1.048 0.642 -2.440", "O -1.258 0.465 0.456", "C -2.008 -0.305 1.405", "O 0.436 2.492 0.995", "C -0.299 2.837 2.175", "O -2.813 0.376 -1.849", "O 0.300 -1.344 -0.418", "O 2.429 -2.706 -0.830", "O -1.557 -2.022 -1.987", "H 2.287 -1.251 3.134", "H 1.003 -2.004 2.020", "H 2.141 0.870 1.942", "H 1.771 -0.188 -2.462", "H 1.434 1.469 -3.050", "H 0.093 0.297 -2.866", "H -3.048 0.047 1.375", "H -1.609 -0.166 2.420", "H -1.980 -1.376 1.148", "H 0.012 2.141 2.964", "H -1.382 2.737 2.009", "H -0.061 3.866 2.483", "H -2.534 1.018 -2.520", "H 0.168 3.069 0.263", "H -2.285 0.594 -1.049", "H 1.155 -1.880 -0.588", "H -0.452 -1.643 -1.080", "H 3.042 -2.596 -0.085", "H 2.915 -2.380 -1.605", "H -1.216 -2.218 -2.874", "H -2.081 -1.182 -2.080"], "the products' complex": ["C -3.177 0.016 -2.367", "C -1.974 -0.569 -2.243", "Si -0.757 -0.144 -0.933", "O 0.582 0.595 -1.540", "C 0.592 1.780 -2.352", "O -0.201 -1.475 -0.143", "C 0.464 -2.596 -0.750", "O 0.497 -1.238 2.471", "C -0.633 -0.994 3.315", "O 2.965 0.230 -0.268", "O 0.280 2.561 1.618", "O -1.376 0.878 0.195", "O 2.036 0.739 2.073", "H -3.877 -0.262 -3.163", "H -3.516 0.798 -1.678", "H -1.695 -1.345 -2.969", "H 0.366 2.664 -1.736", "H 1.596 1.883 -2.783", "H -0.147 1.701 -3.163", "H 0.550 -3.386 0.008", "H -0.115 -2.976 -1.605", "H 1.470 -2.303 -1.088", "H -1.182 -0.095 2.991", "H -0.260 -0.839 4.337", "H -1.313 -1.860 3.306", "H 3.244 -0.695 -0.360", "H 2.464 0.523 1.164", "H 2.134 0.306 -0.798", "H 0.588 3.275 1.038", "H -0.372 2.049 1.084", "H 0.190 -1.376 1.542", "H -2.244 0.712 0.593", "H 1.431 -0.074 2.298", "H 1.388 1.517 1.904"], "saddle 3": ["C 1.449 2.755 0.204", "C 1.516 1.424 0.045", "Si 0.038 0.341 -0.142", "O 0.034 -1.076 0.680", "C -0.100 -2.423 0.220", "O -1.033 1.231 0.975", "C -2.465 1.009 1.043", "O -0.958 0.372 -1.422", "C -0.764 0.855 -2.750", "O -0.164 1.643 3.251", "O 0.733 -0.873 3.376", "O 1.511 -0.720 -1.686", "O 0.385 -2.677 -3.212", "H 0.495 3.289 0.258", "H 2.353 3.369 0.283", "H 2.504 0.954 -0.011", "H -0.524 -3.016 1.042", "H 0.881 -2.833 -0.057", "H -0.774 -2.474 -0.646", "H -2.668 -0.056 1.221", "H -2.909 1.332 0.095", "H -2.849 1.615 1.871", "H 0.033 1.612 -2.789", "H -0.503 0.022 -3.419", "H -1.706 1.309 -3.090", "H -0.636 1.455 1.948", "H 0.834 -2.831 -4.058", "H 0.584 2.262 3.243", "H 0.480 -1.049 2.441", "H 0.188 -1.475 3.906", "H 1.124 -1.451 -2.230", "H 2.302 -1.097 -1.273", "H 0.224 0.745 3.456", "H 0.386 -3.542 -2.772"], "intermediate 2": ["C 0.150 -0.451 2.956", "C 0.615 -1.004 1.825", "Si 0.460 -0.301 0.116", "O 0.174 1.453 0.661", "C 1.185 2.346 1.168", "O 1.769 0.222 -0.721", "C 2.798 -0.476 -1.412", "O -1.023 -0.313 -0.628", "C -1.404 0.534 -1.717", "O 0.093 -2.497 -3.091", "O 0.632 -2.149 -0.556", "O -3.210 -0.359 1.062", "O -2.140 2.096 1.484", "H 0.261 -0.951 3.924", "H -0.367 0.513 2.972", "H 1.110 -1.980 1.914", "H 0.675 3.178 1.670", "H 1.826 1.816 1.886", "H 1.784 2.722 0.329", "H 3.272 -1.234 -0.768", "H 2.404 -0.970 -2.313", "H 3.558 0.258 -1.712", "H -2.442 0.293 -1.982", "H -0.759 0.352 -2.591", "H -1.340 1.596 -1.436", "H 0.441 -2.291 -1.539", "H -0.685 -1.964 -3.325", "H 1.414 -2.678 -0.329", "H -0.767 1.709 1.003", "H 0.808 -2.140 -3.643", "H -4.025 -0.394 0.538", "H -2.481 -0.503 0.416", "H -2.125 2.314 2.429", "H -2.660 1.252 1.412"]}, "run_times": ["search by a learned potential (OrbMol-v2) plus a model of solvation (34 atoms): 938 s on 32 vCPUs (AMD EPYC).", "convergence of saddles, with the descents to their ends, by B3LYP-D4 in C-PCM water, in PySCF, 3 runs (34 atoms): 968 to 1,216 s each on 8 vCPUs (AMD EPYC).", "relaxation of the lowest candidates by B3LYP-D4 in C-PCM water, in PySCF, 5 runs (21 to 34 atoms): 194 to 771 s each on 8 vCPUs (AMD EPYC, Intel Xeon).", "vibrations by B3LYP-D4 in C-PCM water, in PySCF, 7 runs (34 atoms): 619 to 1,346 s each on 32 vCPUs (AMD EPYC, Intel Xeon).", "def2-TZVPD single points in PySCF, in four functionals in SMD water, and in ωB97M-V also in C-PCM and a vacuum, 7 runs (34 atoms): 666 to 1,048 s each on 8 vCPUs (AMD EPYC).", "search by a learned potential (OrbMol-v2) plus a model of solvation, 4 runs (13 to 21 atoms): 116 to 310 s each on 16 vCPUs (AMD EPYC, Intel Xeon).", "vibrations by B3LYP-D4 in C-PCM water, in PySCF, 2 runs (18 to 21 atoms): 169 to 322 s each on 16 vCPUs (AMD EPYC).", "relaxation of the lowest candidates by B3LYP-D4 in C-PCM water, in PySCF, 4 runs (3 to 18 atoms): 15 to 244 s each on 4 vCPUs (AMD EPYC).", "vibrations by B3LYP-D4 in C-PCM water, in PySCF, 3 runs (3 to 13 atoms): 7 to 149 s each on 4 vCPUs (AMD EPYC, Intel Xeon).", "search by a learned potential (OrbMol-v2) plus a model of solvation, 2 runs (3 to 6 atoms): 10 to 13 s each on 4 vCPUs (AMD EPYC).", "def2-TZVPD single points in PySCF, in four functionals in SMD water, and in ωB97M-V also in C-PCM and a vacuum, 5 runs (3 to 21 atoms): 18 to 331 s each on 4 vCPUs (AMD EPYC)."]}